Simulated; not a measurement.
{"formula": "Cr3Rh4Si", "space_group": "I4/mmm", "property": "magnetocrystalline anisotropy and orbital moments", "method": {"name": "r²SCAN with spin–orbit coupling, in the projected form, by second variation, summed by tetrahedra", "program": "dft", "known_error": "On 20 ferromagnetic metals in our tests, given their measured structures and orders, it had the measured easy direction for 16 and the anisotropy constant within a factor of two for 10, but another order can reverse its sign. r²SCAN has no unique form for spins that can tilt. On 60 random magnets with small cells, in the DFT code but with smearing, older PAW data and coarser k-meshes, the spin–orbit part in its multicollinear form, which we trust less, differed from the projected form's by a median of 21%, and had the other sign for 6. In the projected form, second variation came within 10% of self-consistent runs for 56 of the 58 of those that had both."}, "notes": ["The anisotropy is for 0 K, and includes the dipolar energy. We haven't tested the orbital moments against measurements.", "The remaining notes are on the crystal's structure and ground state.", "r²SCAN can give a metal moments that are too large, or that the real one lacks, and can choose the wrong order.", "r²SCAN's large moments on Cr made several metals' volumes over 5% too large in our tests."], "values": {"anisotropy_constant_MJ_per_m3": -2.73, "anisotropy_energy_meV_per_magnetic_atom": -0.61, "easy_plane_at_right_angles_to": "c", "direction_is_clear_of_the_k_point_error": true, "orbital_moments_μB": {"spins along c": {"Cr1": 0.0, "Cr2": -0.002, "Rh": 0.008}, "spins along a": {"Cr1": 0.005, "Cr2": 0.009, "Rh": 0.008}}}, "structure": {"cell": {"a": 3.921, "c": 13.932}, "sites": [["Cr", "2a", 0, 0, 0], ["Cr", "4e", 0, 0, 0.2511], ["Rh", "8g", 0, 0.5, 0.1164], ["Si", "2b", 0, 0, 0.5]], "relaxed_in": "r²SCAN", "starting_structure": "a calculated one from the Alexandria database"}, "ground_state": {"method": "r²SCAN", "program": "dft", "energy_above_hull_meV_per_atom": 0, "magnetic_order": "antiferromagnetic"}, "notes_on_the_results": {"notes": ["In the calculated order, spins are opposed in all of the Cr2–Cr2 pairs at 2.77 Å and in none of the Cr1–Cr2 pairs at 3.50 Å. An element's sites are numbered as they come in the structure. The real crystal's pattern can be another.", "Spin–orbit coupling is added to the collinear state by second variation. In r²SCAN the spin moments within atomic spheres are Cr1 ±2.69, Cr2 ±2.93, Rh ±0.03, Si ±0.05 μB.", "The spins lie in the plane at right angles to c. Along c they cost 0.61 meV per magnetic atom more, so K = −2.73 MJ/m³, to within about 0.11 from the k-points and how they are summed.", "In meV per magnetic atom, the energy along a less that along c is made of −0.59 from spin–orbit coupling in second variation with smearing, −0.05 from removing the smearing and +0.03 from the dipolar fields between the atoms (without a sample's shape). Half the change in each element's spin–orbit energy is Cr +0.08, Rh −0.66, Si +0.00. That splits what two elements cause together equally between them, and would add up to the first part if second order were exact.", "Orbital moments are means over a site's atoms, projected on orthogonalised (Löwdin) atomic orbitals, in second variation, and positive where parallel to the atom's spin.", "The dipolar part is summed over the spin density of the run without spin–orbit coupling. It leaves out each atom's field on itself, taking an atom to be all the points that lie nearest to it.", "In its projected form, r²SCAN sees the spin density only along the direction that is being tested, so a tilt of the spins away from that direction has no exchange field.", "The finest k-mesh has 1,600 points. The directions' energies are summed on it by tetrahedra, which have no smearing but converge more slowly with the k-mesh. The density, the spin and orbital moments and the elements' shares have a Gaussian smearing of 0.1 eV. The PAW data and the cutoff, of 528 eV, are the defaults of the DFT code."]}, "run_times": {"this_property": ["r²SCAN single point (16 atoms, 200 k-points, spin-polarised): 28 s on 8 vCPUs (Intel Xeon).", "NumPy and SciPy, dipolar sum over the spin density: 7 s on 8 vCPUs (Intel Xeon).", "r²SCAN single point with force-theorem magnetic anisotropy, continued from the converged state (16 atoms, 200 k-points, 1,600-point k-mesh for the non-self-consistent bands, spin-polarised): 6.6 min on 8 vCPUs (Intel Xeon).", "Together these used 57 vCPU-minutes."]}}